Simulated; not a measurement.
{"material": "amorphous SiO₂/largely crystalline HfO₂ with an oxide layer of 75% La and 25% Tl", "family": "dipole layers between amorphous silica and largely crystalline hafnia", "design": {"dopant": "Tl", "codopant": "La", "share": 75}, "added_cations_1e14_per_cm2": {"La": 5.44, "Tl": 1.81}, "method": "Learned potentials made this structure. NEP89 quenched the two films, and PET-MAD relaxed them, and then, with every mass set to 25 u, melted the middle of the stack at 5000 K, held it at 3200 K for 4.5 ps, cooled it to 1400 K in 9 ps and then to 100 K, and relaxed it. r²SCAN at 500 eV (PAW, Γ point, dipole correction) then relaxed it for up to 12 steps, towards 0.12 eV/Å. Atoms tagged 0 stayed where the potentials put them, and those tagged 2 moved as one body. The undoped stacks' and crystalline oxides' values were calculated beforehand in the DFT code, with the same PAW files. A threshold shift is the vacuum step of a blank, which is the same stack with a layer of HfO₂, less this stack's.", "check_against_measurements": "This method missed its check: for six elements, differences between mean shifts were 0.32 V off, where 0.25 was allowed and predicting no change gives 0.44. That supports a large change's direction, and not its size. The other quantities are unchecked. No measured shift was compared for Tl.", "limits": "There is no silicon channel, gate metal or fixed charge, and the layer was put at the interface by hand. The potentials have no explicit long-range electrostatics. PET-MAD's energies favour large dipoles more than r²SCAN's do, so it probably exaggerates differences between layers. The slab's free faces can set its gap. The melt's height is fixed by an assumed volume for each oxide, which the added thickness mostly repeats.", "note": "This is one small glass. Its step scatters from glass to glass by 0.6 to 1.2 V, depending on the layer, so only the mean of many is a prediction. A state's shares are as the DFT code divides it among the atoms, and another division would give other shares.", "zero_of_the_shifts": "The blank only adds HfO₂ to HfO₂, which should shift nothing, yet its vacuum step lies 0.26 ± 0.05 V from that of the stack with no layer, for an unknown cause. So the zero of these shifts is unsure by about that much, and those from the blank were mostly more negative than the measured ones.", "threshold_shift_of_all_cells_V": {"mean": -0.825, "standard_error": 0.069, "cells": 127, "mean_from_the_stack_with_no_layer": -0.556}, "r2SCAN": {"vacuum_step_hafnia_less_silica_eV": -1.048, "slab_gap_eV": 4.004, "highest_filled_state_shares": {"O": 0.7, "Si": 0.01, "Hf": 0.02, "La": 0.03, "Tl": 0.25}, "lowest_empty_state_shares": {"O": 0.4, "Si": 0.01, "Hf": 0.09, "La": 0.21, "Tl": 0.28}, "threshold_shift_V": -0.502, "largest_force_left_eV_per_angstrom": 0.085, "dopants": {"La": {"effective_coordination_number": 5.73, "oxygen_bond_angstrom": 2.447, "share_of_its_oxygens_on_Si": 0.46, "share_of_its_oxygens_on_Hf": 0.58}, "Tl": {"effective_coordination_number": 3.82, "oxygen_bond_angstrom": 2.704, "share_of_its_oxygens_on_Si": 0.5, "share_of_its_oxygens_on_Hf": 0.5}}, "Si_O_Si_bridges": 43, "oxygens_on_one_Si": 10, "O_O_bonds": 0}, "structure_from_the_learned_potentials": {"cell_angstrom": [10.5, 10.5, 30.0], "elements": "O O Si O O O O O O O Si O O O Si Si O O Si Si O O Si Si O O Si O Si Si O Si Si Si Si Si O Si Si O Si O Si O O O O O Si O O O O O O Si O O O O O O O Si O O Si O O O O O Hf O O Hf O O O O O Hf Hf Hf O Hf O O O O Hf O O O Hf O O Hf Hf O O O O O O O Hf O O O Hf Hf Hf O O O O O O O O Hf O O O Hf Hf Hf O Hf O Hf O O Hf O O O O Hf Hf Hf O O O O La La O O La Tl O O O La Tl O O La O La", "tags": "010111010010110100001001011111000111000000000101000011110111110111111000211212212211112222212211112211211212211121122121221121121222211211221221111111111111111111", "positions_angstrom": [[8.918, 8.432, 8.631], [0.562, 1.06, 14.197], [9.775, 1.052, 7.397], [7.879, 10.038, 10.403], [10.041, 8.257, 10.913], [5.5, 0.456, 11.325], [4.837, 8.443, 8.229], [1.911, 6.898, 10.659], [6.283, 1.078, 8.845], [0.777, 1.049, 6.81], [6.496, 7.838, 12.282], [5.702, 6.305, 5.8], [0.51, 0.439, 11.318], [4.55, 6.496, 10.128], [7.134, 6.383, 6.673], [9.68, 1.852, 14.577], [3.78, 4.45, 5.546], [2.109, 9.531, 5.685], [1.842, 8.138, 6.526], [5.511, 2.351, 8.199], [10.142, 5.618, 10.718], [2.535, 3.349, 7.499], [4.111, 5.93, 6.196], [9.379, 4.214, 10.633], [6.579, 3.515, 7.976], [1.911, 9.414, 15.247], [0.397, 1.544, 10.21], [6.024, 2.641, 15.921], [0.404, 6.883, 11.332], [8.578, 8.576, 10.205], [4.159, 5.885, 7.82], [8.142, 3.76, 7.698], [2.794, 3.078, 9.068], [7.774, 2.754, 12.382], [4.505, 5.94, 13.486], [3.152, 5.821, 10.693], [8.94, 2.442, 7.098], [2.239, 0.499, 6.383], [9.228, 8.556, 7.04], [8.087, 7.658, 6.271], [5.133, 6.892, 8.663], [8.111, 5.044, 6.673], [3.501, 2.99, 6.235], [4.367, 2.756, 9.268], [4.866, 2.257, 6.725], [8.802, 1.787, 13.165], [2.849, 6.98, 5.877], [4.699, 4.522, 14.308], [3.508, 9.333, 8.558], [3.264, 0.193, 7.664], [6.653, 6.576, 8.215], [2.259, 8.384, 8.095], [7.489, 7.609, 10.976], [0.582, 7.07, 12.911], [8.639, 1.176, 15.65], [4.282, 9.887, 11.538], [0.204, 7.961, 6.583], [2.629, 4.47, 9.95], [7.428, 2.049, 10.976], [6.012, 6.39, 12.931], [3.283, 10.268, 12.728], [6.465, 2.848, 13.347], [8.663, 4.085, 9.209], [6.778, 0.722, 10.355], [3.474, 9.705, 10.124], [8.369, 4.183, 11.918], [6.052, 3.716, 14.709], [1.863, 1.909, 9.603], [10.372, 2.964, 10.799], [9.102, 10.183, 6.788], [2.8, 1.732, 5.452], [9.939, 0.973, 9.017], [10.401, 8.005, 24.121], [5.153, 9.997, 20.784], [7.22, 4.762, 15.087], [6.9, 2.758, 24.124], [8.619, 5.187, 20.858], [1.654, 4.051, 24.495], [3.401, 1.282, 22.734], [10.386, 10.487, 18.882], [10.399, 9.257, 22.538], [3.401, 2.756, 24.121], [3.425, 3.678, 20.366], [10.479, 9.272, 20.477], [10.225, 2.623, 18.716], [8.464, 6.343, 19.116], [8.651, 1.612, 24.548], [3.401, 6.533, 22.736], [6.902, 6.532, 22.735], [8.649, 9.301, 24.496], [8.651, 5.42, 23.023], [8.679, 10.434, 20.94], [10.402, 6.535, 22.732], [1.65, 1.61, 24.546], [1.62, 1.337, 18.904], [1.485, 7.983, 20.278], [1.583, 2.671, 20.526], [10.424, 3.898, 20.406], [3.401, 8.006, 24.123], [5.15, 1.61, 24.547], [7.157, 10.439, 18.836], [1.478, 1.365, 16.913], [10.4, 1.284, 22.735], [3.132, 10.308, 18.666], [5.251, 6.566, 17.026], [5.151, 6.86, 24.548], [5.156, 6.151, 18.932], [6.9, 9.256, 22.539], [10.4, 4.007, 22.541], [1.69, 7.25, 17.311], [7.009, 9.221, 20.354], [8.732, 1.263, 19.285], [6.902, 8.005, 24.122], [8.989, 8.097, 19.905], [7.185, 8.67, 13.487], [5.147, 4.051, 24.496], [8.647, 4.052, 24.498], [6.609, 7.454, 19.559], [6.901, 1.283, 22.736], [1.673, 5.165, 20.889], [8.653, 6.86, 24.548], [5.151, 0.17, 23.023], [10.42, 5.461, 18.988], [1.681, 0.011, 20.866], [3.4, 4.006, 22.538], [1.81, 6.392, 19.071], [6.877, 3.674, 20.423], [1.65, 0.17, 23.02], [5.213, 2.584, 20.347], [5.15, 5.42, 23.023], [5.15, 9.3, 24.496], [8.649, 0.171, 23.022], [6.9, 4.005, 22.54], [5.15, 5.123, 20.854], [3.296, 9.251, 20.333], [1.649, 9.301, 24.494], [4.208, 0.572, 15.828], [8.537, 6.312, 17.132], [3.401, 9.255, 22.538], [10.401, 2.756, 24.124], [2.309, 0.796, 15.326], [1.65, 5.421, 23.023], [1.65, 6.86, 24.548], [7.324, 2.504, 18.554], [3.5, 5.549, 12.261], [3.786, 7.638, 19.245], [6.504, 0.307, 14.753], [8.46, 3.748, 16.788], [3.993, 7.07, 14.491], [3.362, 5.076, 18.855], [1.044, 9.51, 12.835], [1.267, 5.485, 14.791], [6.902, 4.965, 18.831], [5.093, 8.517, 11.829], [3.28, 2.476, 18.679], [6.965, 7.116, 15.536], [10.315, 8.739, 16.59], [6.088, 9.157, 16.121], [8.662, 2.625, 20.774], [3.731, 8.369, 16.477], [9.973, 3.353, 15.088], [5.188, 1.37, 18.063]]}, "structure_after_r2SCAN": {"cell_angstrom": [10.5, 10.5, 30.0], "elements": "O O Si O O O O O O O Si O O O Si Si O O Si Si O O Si Si O O Si O Si Si O Si Si Si Si Si O Si Si O Si O Si O O O O O Si O O O O O O Si O O O O O O O Si O O Si O O O O O Hf O O Hf O O O O O Hf Hf Hf O Hf O O O O Hf O O O Hf O O Hf Hf O O O O O O O Hf O O O Hf Hf Hf O O O O O O O O Hf O O O Hf Hf Hf O Hf O Hf O O Hf O O O O Hf Hf Hf O O O O La La O O La Tl O O O La Tl O O La O La", "tags": "010111010010110100001001011111000111000000000101000011110111110111111000211212212211112222212211112211211212211121122121221121121222211211221221111111111111111111", "positions_angstrom": [[8.918, 8.432, 8.631], [0.843, 0.859, 14.038], [9.775, 1.052, 7.397], [7.899, 9.998, 10.4], [10.014, 8.17, 10.918], [5.578, 0.476, 11.31], [4.837, 8.443, 8.229], [1.943, 6.875, 10.813], [6.283, 1.078, 8.845], [0.777, 1.049, 6.81], [6.532, 7.78, 12.205], [5.702, 6.305, 5.8], [0.56, 0.331, 11.247], [4.536, 6.516, 10.129], [7.134, 6.383, 6.673], [10.018, 1.719, 14.412], [3.78, 4.45, 5.546], [2.109, 9.531, 5.685], [1.842, 8.138, 6.526], [5.511, 2.351, 8.199], [10.211, 5.556, 10.649], [2.535, 3.349, 7.499], [4.111, 5.93, 6.196], [9.431, 4.162, 10.609], [6.579, 3.515, 7.976], [2.302, 9.282, 15.064], [0.438, 1.487, 10.195], [6.363, 2.567, 15.888], [0.379, 6.805, 11.368], [8.576, 8.53, 10.192], [4.159, 5.885, 7.82], [8.142, 3.76, 7.698], [2.794, 3.078, 9.068], [7.95, 2.657, 12.346], [4.636, 5.785, 13.442], [3.178, 5.781, 10.721], [8.94, 2.442, 7.098], [2.239, 0.499, 6.383], [9.228, 8.556, 7.04], [8.087, 7.658, 6.271], [5.133, 6.892, 8.663], [8.111, 5.044, 6.673], [3.501, 2.99, 6.235], [4.367, 2.756, 9.268], [4.866, 2.257, 6.725], [9.01, 1.67, 13.07], [2.849, 6.98, 5.877], [4.93, 4.386, 14.259], [3.508, 9.333, 8.558], [3.264, 0.193, 7.664], [6.653, 6.576, 8.215], [2.259, 8.384, 8.095], [7.43, 7.547, 10.841], [0.462, 6.992, 12.952], [9.023, 1.081, 15.553], [4.359, 9.931, 11.531], [0.204, 7.961, 6.583], [2.613, 4.479, 9.925], [7.566, 2.008, 10.924], [6.088, 6.334, 12.85], [3.368, 10.419, 12.698], [6.645, 2.675, 13.313], [8.663, 4.085, 9.209], [6.844, 0.715, 10.325], [3.52, 9.692, 10.138], [8.469, 4.128, 11.927], [6.303, 3.609, 14.653], [1.894, 1.878, 9.584], [10.42, 2.912, 10.777], [9.102, 10.183, 6.788], [2.8, 1.732, 5.452], [9.939, 0.973, 9.017], [11.037, 7.752, 23.836], [5.784, 9.771, 20.466], [7.512, 4.647, 14.886], [7.536, 2.505, 23.839], [9.223, 4.955, 20.581], [2.29, 3.798, 24.211], [4.037, 1.029, 22.449], [11.034, 10.256, 18.562], [11.035, 9.004, 22.253], [4.037, 2.503, 23.837], [4.04, 3.45, 20.083], [11.125, 9.066, 20.193], [10.818, 2.402, 18.414], [9.089, 6.131, 18.865], [9.287, 1.359, 24.263], [4.037, 6.28, 22.451], [7.538, 6.279, 22.451], [9.285, 9.048, 24.211], [9.287, 5.167, 22.738], [9.329, 10.216, 20.65], [11.038, 6.282, 22.447], [2.286, 1.357, 24.261], [2.222, 1.169, 18.498], [2.119, 7.755, 20.069], [2.189, 2.447, 20.187], [11.036, 3.652, 20.115], [4.037, 7.753, 23.838], [5.786, 1.357, 24.262], [7.82, 10.18, 18.55], [2.152, 1.334, 16.542], [11.036, 1.031, 22.45], [3.698, 10.061, 18.345], [5.809, 6.405, 16.738], [5.787, 6.607, 24.263], [5.762, 5.935, 18.63], [7.536, 9.003, 22.254], [11.036, 3.754, 22.256], [2.168, 7.132, 17.154], [7.656, 8.985, 20.069], [9.356, 1.04, 18.989], [7.538, 7.752, 23.838], [9.626, 7.886, 19.619], [7.405, 8.571, 13.31], [5.783, 3.798, 24.212], [9.283, 3.799, 24.213], [7.232, 7.22, 19.288], [7.537, 1.03, 22.451], [2.305, 4.926, 20.622], [9.289, 6.607, 24.263], [5.787, -0.083, 22.738], [11.034, 5.238, 18.743], [2.307, -0.215, 20.597], [4.036, 3.753, 22.253], [2.418, 6.177, 18.848], [7.485, 3.441, 20.148], [2.286, -0.082, 22.736], [5.825, 2.346, 20.117], [5.786, 5.168, 22.739], [5.786, 9.047, 24.211], [9.285, -0.082, 22.738], [7.536, 3.752, 22.255], [5.78, 4.89, 20.564], [3.909, 9.042, 20.051], [2.285, 9.048, 24.209], [4.698, 0.317, 15.453], [9.126, 6.101, 16.876], [4.037, 9.002, 22.254], [11.037, 2.503, 23.839], [2.834, 0.619, 14.898], [2.286, 5.168, 22.739], [2.286, 6.607, 24.263], [7.892, 2.263, 18.342], [3.625, 5.362, 12.224], [4.394, 7.416, 18.978], [6.926, 0.154, 14.581], [8.831, 3.592, 16.551], [4.001, 6.887, 14.392], [3.97, 4.862, 18.577], [1.166, 9.364, 12.733], [1.553, 5.446, 14.805], [7.519, 4.745, 18.544], [5.125, 8.55, 11.908], [3.93, 2.245, 18.419], [7.557, 7.01, 15.35], [10.806, 8.603, 16.407], [6.606, 9.011, 16.006], [9.296, 2.389, 20.497], [4.192, 8.25, 16.313], [10.34, 3.229, 14.841], [5.789, 1.091, 17.863]]}, "run_times": ["melt and quench of 2 cells with the learned potential PET-MAD, 64 runs (162 atoms): 4,202 to 8,250 s each on 4 vCPUs (AMD EPYC).", "r²SCAN relaxation, 127 runs (162 atoms): 141 to 1,299 s each on 16 vCPUs (AMD EPYC, Intel Xeon).", "HSE06 single point, 4 runs (162 atoms): 503 to 770 s each on 16 vCPUs (AMD EPYC, Intel Xeon)."]}